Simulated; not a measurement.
{"formula": "Ag3SbTe3", "space_group": "R-3", "property": "relaxed structure and formation energy", "method": {"name": "r²SCAN+rVV10", "program": "dft", "known_error": "On compounds with a large volume per atom in our tests, it missed measured formation enthalpies by 0.06 eV per atom and volumes by 1.7% on average. Its competing phases and elements may have used any of our builds. Put on one zero, their energies agreed within 0.13 meV per atom in nine of ten, but about one magnetic run in fifty ended in another state."}, "notes": ["A learned potential took the relaxation's first steps, and DFT finished it. No distortion of lower symmetry was looked for, except any that an order of spins or orbitals brings, so the crystal may be unstable against one.", "The values with spin–orbit coupling rest on a further run, with no atom moved. All the others leave it out.", "The hull is built from a list of measured and predicted phases of these elements, in the same method. Most of those were relaxed by a learned potential and then loosely by DFT, which in a few left the potential's cell as it was.", "In our tests the cohesive energies of 22 transition metals missed by 0.4 eV per atom on average, and a compound carries its elements' errors in proportion.", "The formation energy is relative to fcc Ag, rhombohedral Sb and trigonal Te.", "r²SCAN+rVV10 puts Cu's and Ag's filled d levels too high, so such a compound's gap is typically 0.6 to 1.1 eV too narrow, and can close."], "caution": "Some of these results are doubtful; see the notes after them.", "structure": {"cell": {"a": 7.657, "c": 22.46}, "sites": [["Ag", "18f", 0.0087, 0.3643, 0.3655], ["Sb", "6c", 0, 0, 0.1686], ["Te", "18f", 0.0008, 0.68, 0.4273]], "relaxed_in": "r²SCAN+rVV10", "before_relaxation": {"source": "a calculated one from the Alexandria database", "space_group": "R-3", "cell": {"a": 7.82, "c": 22.56}, "sites": [["Ag", "18f", 0.0065, 0.3583, 0.3667], ["Sb", "6c", 0, 0, 0.1688], ["Te", "18f", 0.0019, 0.674, 0.427]]}}, "values": {"formation_energy_eV_per_atom": -0.062, "energy_above_hull_meV_per_atom": 36, "cohesive_energy_eV_per_atom": 2.89, "band_gap_eV": 0.65, "gap_is_direct": false, "least_direct_gap_eV": 0.85, "density_g_per_cm3": 7.24, "volume_Å3_per_atom": 27.15, "magnetic_order": "none", "formation_energy_with_spin_orbit_eV_per_atom": -0.053, "band_gap_with_spin_orbit_eV": 0.59, "least_direct_gap_with_spin_orbit_eV": 0.82, "dimensions_of_bonding": 3, "is_polar": false, "nearest_neighbours_Å": {"Ag–Te": 2.81, "Sb–Te": 3.05}, "neighbours": {"Ag": "4 Te at 2.81 to 3.01 Å and 3 Ag (2 at 2.89 and 1 at 3.05 Å) [AgTe₄ tetrahedron, angles 92 to 123°]", "Sb": "6 Te (3 at 3.05 and 3 at 3.10 Å) [SbTe₆ octahedron, angles 83 to 95°]", "Te": "4 Ag at 2.81 to 3.01 Å and 2 Sb at 3.05 and 3.10 Å"}, "shortest_distances_of_other_pairs_Å": {"Ag–Sb": 3.83}, "lowest_mixture_of_other_formulas": [{"formula": "Ag2Te", "space_group": "P2_1/c", "share_of_atoms": 0.643, "formation_energy_eV_per_atom": -0.081, "structure_is_from": "the Materials Project"}, {"formula": "Sb2Te3", "space_group": "R-3m", "share_of_atoms": 0.357, "formation_energy_eV_per_atom": -0.128, "structure_is_from": "the Materials Project"}], "energy_above_that_mixture_meV_per_atom": 36}, "notes_on_the_results": {"notes": ["With a gap as narrow as this crystal's, r²SCAN+rVV10 can put the wrong valley lowest, as it does in Ge.", "Through its 4 Te, Ag shares edges with 3 Ag and 2 Sb, and corners with 6 Ag (Ag–Te–Ag 93 to 107°) and 4 Sb. Through its 6 Te, Sb shares edges with 6 Ag and 3 Sb, and corners with 12 Ag.", "Another structure of this formula, one built by analogy with a form of Ag₃SbS₃, in space group P2_1/c, lies 6 meV per atom above the crystal.", "The relaxed crystal is itself among the listed phases, one from Alexandria.", "No moments survive from a start with parallel spins.", "The band gap is indirect, from a point near k = (0.01, 0.2, 0.63) to a point near k = (0.2, 0.17, 0.18). At their nearest, the two edges' k-points lie 0.21 Å⁻¹ apart. The least direct gap lies at a point near k = (0.02, 0.5, 0.7). Here k is in the reciprocal axes of the conventional cell."]}, "run_times": {"relaxation_and_ground_state": ["The learned potential PET-MAD, first guess at the structure, which DFT may not use (14 atoms): 14 s on 4 vCPUs (AMD EPYC).", "r²SCAN+rVV10 single point (14 atoms, 25 k-points, spin-polarised): 5 s on 16 vCPUs (AMD EPYC).", "r²SCAN+rVV10 single point, 3 runs (14 atoms): from 11 s (50 k-points) to 16 s (100 k-points) on 4 vCPUs (Intel Xeon 6975P-C), summing to 42 s.", "r²SCAN+rVV10 relaxation (14 atoms, 4×4×4 k-mesh, 7 steps): 9 s on 16 vCPUs (AMD EPYC).", "r²SCAN+rVV10 single point with band energies, 4 runs (14 atoms, 4×4×4 k-mesh): from 26 s (bands at 45 k-points) to 56 s (bands at 82 k-points) on 4 vCPUs, summing to 2.7 min.", "r²SCAN+rVV10+SOC single point with band energies (14 atoms, 50 k-points, bands at 13 k-points): 3 s on one H100 GPU.", "Together these used 18 vCPU-minutes and 3 s of an H100."]}}